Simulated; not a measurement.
{"material": "amorphous Si₆₇B₃₃ oxynitride with 14% N", "family": "silicate glasses and oxynitrides", "design": {"base": "Si", "second": "B", "second_percent": 33, "third": null, "third_percent": 0, "fourth": null, "fourth_percent": 0, "nitrogen": 14}, "nominal_atomic_percent": {"B": 12.15, "N": 8.84, "O": 54.32, "Si": 24.68}, "method": "One cell of this glass, which learned potentials quenched from the melt and DFT then relaxed. One cell's values scatter about the glass's. Springs kept the hot anions from pairing. So fast a quench leaves more disorder than a real glass has, and the composition may really crystallise or unmix. VASP then calculated the cells in r²SCAN+rVV10 at one k-point, without spin. A cell counts as relaxed if no force is over 0.15 eV/Å. A learned potential proposes how the ions follow a strain or a field, and directions in which it slides are pinned. That can leave one cell's modulus a fifth too high. The moduli are Voigt's averages, an upper bound. Neighbours are counted within 1.32 times the cation's usual distance to its three nearest anions, and their means are over the cations. The mean bond length averages each kind of bond's median. The formation energy is from the elements' crystals and molecules, whose runs had their own cutoff and k-meshes, with no correction. The electrons' responses are plain r²SCAN's. The spectrum is of independent electrons on a finer mesh, with the empty bands raised by HSE06's shift. Tauc's line is fitted where α is 30,000 to 200,000 per cm, and no gap is given where it ends well below the cells' lowest transitions. The index is at 633 nm, from ε∞ in a finite field, with that spectrum's dispersion.", "check_against_measurements": {"summary": "Against measurements on dense films and bulk glasses of oxides and oxynitrides, this method's mean error, and its root-mean-square error in a change, were: density 1% low and 5% (45 cases); Young's modulus 18% low and 21% (29 cases); index 1% high and 3% (34 cases); dielectric constant κ 3% low and 37% (76 cases); Tauc gap 13% low and 23% (31 cases, and 1 with no value). Over amorphous materials of all sorts, they were 1% high and 2% for 50 bond lengths, and 1% high and 13% for 53 coordination numbers. No formation energy or thermal conductivity was compared.", "properties": {"density": {"bar": "met", "least_change_taken_as_resolved": "12%"}, "Young's modulus": {"bar": "missed, with an error in a change of 21% (23% among films), against a bar of 11% and 64% for predicting no change", "least_change_taken_as_resolved": "26%"}, "refractive index": {"bar": "missed, with an error in a change of 4.1% among films, against a bar of 3.5% and 19% for predicting no change", "least_change_taken_as_resolved": "7%"}, "dielectric constant κ": {"bar": "missed, with an error in a change of 37% (45% among films), against a bar of 15% and 90% for predicting no change", "least_change_taken_as_resolved": "57%"}, "Tauc gap": {"bar": "missed, with an error in a change of 23%, against a bar of 9% and 39% for predicting no change", "least_change_taken_as_resolved": "26%"}, "mean bond length": {"bar": "missed, with an error in a change of 2.7% among films, against a bar of 2% and 22% for predicting no change", "least_change_taken_as_resolved": "4%"}, "mean coordination number": {"bar": "missed, with an error in a change of 13% (15% among films), against a bar of 10% and 69% for predicting no change", "least_change_taken_as_resolved": "17%"}}}, "caution": "Some of these results are doubtful; see the notes after them.", "atoms_in_the_cell": {"B": 13, "N": 9, "O": 56, "Si": 25}, "density_g_per_cm3": 2.28, "youngs_modulus_gpa": 80.627, "mean_coordination": 3.658, "mean_bond_length_angstrom": 1.571, "formation_energy_ev_per_atom": -2.517, "static_dielectric_constant": 4.27, "refractive_index": 1.545, "tauc_gap_ev": 6.431, "bulk_modulus_gpa": 49.237, "shear_modulus_gpa": 32.853, "electronic_dielectric_constant": 2.354, "hse06_gap_between_levels_at_gamma_ev": 5.414, "failures": [], "structure_from_the_learned_potential": {"cubic_cell_side_angstrom": 11.072, "positions_angstrom": {"B": [[6.161, 9.758, 2.188], [3.728, 4.192, 5.871], [5.076, 7.936, 1.346], [8.925, 7.92, 8.63], [10.034, 2.332, 2.666], [9.36, 9.233, 6.669], [4.552, 10.621, 3.559], [6.232, 1.447, 10.166], [7.812, 11.002, 5.891], [0.518, 9.439, 3.16], [7.236, 7.592, 2.2], [11.052, 10.393, 5.252], [0.106, 4.589, 8.384]], "N": [[10.678, 9.229, 6.051], [6.183, 6.964, 1.44], [5.746, 5.674, 10.092], [5.425, 9.348, 1.039], [5.82, 10.938, 2.954], [8.639, 8.049, 7.214], [9.66, 2.747, 4.032], [9.268, 2.568, 1.421], [3.711, 7.693, 1.678]], "O": [[0.757, 6.743, 6.747], [0.362, 5.226, 4.589], [4.434, 10.475, 4.903], [3.666, 2.825, 5.939], [6.407, 4.38, 7.774], [2.585, 4.959, 6.018], [4.404, 5.058, 1.431], [1.374, 5.034, 8.977], [8.187, 4.525, 2.963], [9.026, 5.148, 0.422], [6.904, 8.586, 9.985], [6.779, 4.109, 0.924], [1.959, 2.64, 7.915], [1.342, 9.082, 2.134], [9.594, 8.514, 0.694], [7.389, 1.602, 10.87], [4.617, 8.406, 9.806], [7.038, 8.854, 2.734], [1.259, 7.617, 4.409], [9.559, 8.981, 9.204], [6.335, 8.811, 5.857], [7.038, 2.233, 3.515], [10.274, 9.034, 3.13], [7.491, 3.778, 5.51], [10.615, 0.573, 5.475], [1.943, 7.78, 9.517], [9.445, 0.022, 10.922], [2.291, 5.892, 0.223], [10.076, 4.509, 9.147], [0.89, 10.234, 4.213], [6.546, 0.284, 6.326], [2.249, 5.692, 2.849], [7.081, 6.242, 5.823], [0.108, 1.563, 2.854], [5.687, 2.615, 9.637], [3.485, 10.289, 2.79], [2.374, 2.975, 10.611], [3.915, 4.232, 8.666], [2.886, 9.765, 0.171], [8.656, 6.725, 9.296], [1.192, 2.487, 5.293], [10.958, 6.556, 10.451], [4.924, 4.797, 5.637], [8.161, 0.269, 2.035], [0.092, 4.334, 7.065], [8.668, 10.413, 6.75], [10.94, 6.65, 2.327], [2.432, 0.489, 6.489], [6.056, 7.201, 7.892], [8.451, 7.066, 2.464], [0.496, 9.767, 10.533], [4.469, 10.051, 7.37], [2.253, 8.917, 6.477], [8.134, 0.076, 4.583], [5.71, 0.128, 10.032], [2.301, 10.277, 8.746]], "Si": [[7.261, 0.651, 3.338], [9.997, 9.596, 10.637], [1.424, 6.366, 10.067], [0.911, 6.3, 3.502], [2.297, 2.084, 6.43], [2.858, 10.2, 7.252], [5.636, 9.605, 10.439], [2.906, 9.255, 1.704], [6.445, 4.795, 6.205], [5.486, 4.181, 9.091], [8.084, 3.357, 4.089], [3.153, 6.058, 1.571], [1.94, 9.358, 9.998], [8.612, 1.102, 0.721], [2.562, 3.47, 9.189], [0.999, 5.26, 6.078], [5.869, 7.341, 9.472], [9.83, 7.831, 2.135], [8.335, 4.059, 1.408], [5.832, 5.411, 0.734], [9.614, 5.729, 10.136], [5.465, 10.166, 6.114], [7.058, 7.605, 6.683], [0.953, 8.135, 5.938], [11.01, 1.824, 4.514]]}}, "structure_relaxed_by_dft": {"cubic_cell_side_angstrom": 11.074, "positions_angstrom": {"B": [[6.169, 9.759, 2.18], [3.728, 4.191, 5.878], [5.088, 7.925, 1.351], [8.926, 7.908, 8.613], [10.048, 2.331, 2.647], [9.369, 9.242, 6.68], [4.561, 10.636, 3.553], [6.223, 1.449, 10.164], [7.822, 11.014, 5.91], [0.524, 9.443, 3.159], [7.237, 7.584, 2.215], [11.053, 10.4, 5.259], [0.103, 4.578, 8.389]], "N": [[10.69, 9.237, 6.069], [6.194, 6.954, 1.451], [5.75, 5.678, 10.092], [5.434, 9.338, 1.036], [5.828, 10.941, 2.943], [8.638, 8.053, 7.202], [9.672, 2.754, 4.016], [9.267, 2.563, 1.411], [3.723, 7.688, 1.679]], "O": [[0.76, 6.744, 6.761], [0.357, 5.224, 4.595], [4.456, 10.52, 4.905], [3.665, 2.822, 5.96], [6.407, 4.386, 7.77], [2.585, 4.96, 6.023], [4.403, 5.057, 1.425], [1.375, 5.024, 8.986], [8.19, 4.526, 2.954], [9.012, 5.151, 0.416], [6.911, 8.592, 9.976], [6.775, 4.102, 0.92], [1.951, 2.649, 7.924], [1.349, 9.071, 2.135], [9.583, 8.507, 0.688], [7.38, 1.6, 10.872], [4.616, 8.411, 9.798], [7.014, 8.842, 2.758], [1.25, 7.616, 4.415], [9.563, 8.967, 9.192], [6.335, 8.832, 5.862], [7.05, 2.233, 3.521], [10.278, 9.039, 3.121], [7.505, 3.787, 5.511], [10.614, 0.583, 5.467], [1.939, 7.781, 9.513], [9.42, 0.004, 10.904], [2.281, 5.899, 0.227], [10.078, 4.496, 9.159], [0.89, 10.231, 4.217], [6.557, 0.303, 6.349], [2.248, 5.694, 2.853], [7.066, 6.251, 5.805], [0.124, 1.557, 2.845], [5.686, 2.619, 9.629], [3.494, 10.267, 2.8], [2.375, 2.985, 10.624], [3.911, 4.239, 8.668], [2.884, 9.766, 0.172], [8.649, 6.715, 9.283], [1.191, 2.493, 5.296], [10.951, 6.556, 10.442], [4.925, 4.793, 5.636], [8.165, 0.272, 2.031], [0.091, 4.335, 7.069], [8.679, 10.425, 6.77], [10.944, 6.651, 2.326], [2.42, 0.49, 6.499], [6.063, 7.205, 7.885], [8.458, 7.068, 2.484], [0.491, 9.754, 10.539], [4.47, 10.071, 7.376], [2.266, 8.917, 6.473], [8.131, 0.072, 4.593], [5.702, 0.128, 10.031], [2.293, 10.276, 8.748]], "Si": [[7.267, 0.647, 3.341], [9.992, 9.585, 10.626], [1.419, 6.365, 10.066], [0.908, 6.297, 3.507], [2.289, 2.086, 6.442], [2.857, 10.202, 7.255], [5.637, 9.605, 10.442], [2.911, 9.248, 1.705], [6.448, 4.798, 6.199], [5.485, 4.187, 9.089], [8.096, 3.362, 4.09], [3.151, 6.057, 1.573], [1.937, 9.358, 10.003], [8.612, 1.097, 0.709], [2.556, 3.482, 9.199], [1.0, 5.263, 6.085], [5.868, 7.342, 9.464], [9.83, 7.83, 2.133], [8.331, 4.053, 1.402], [5.835, 5.412, 0.737], [9.605, 5.727, 10.132], [5.471, 10.192, 6.123], [7.058, 7.613, 6.669], [0.957, 8.136, 5.948], [11.017, 1.831, 4.504]]}}, "notes_on_the_results": {"known_limit": "Over the 6 cells of amorphous Si₆₇B₃₃ oxynitride with 14% N, 8 of the 74 B atoms have only two neighbours. The learned potential's fast quench often leaves such atoms, so boron's coordination here, and the properties that depend on it, needn't be a real glass's."}, "run_times": ["melt and quench on the learned potential PET-MAD-S 1.6 (with VASP's single points, to correct its pressure), 5 runs (98 to 103 atoms): 5,559 to 7,319 s each on 4 vCPUs (AMD EPYC).", "r²SCAN+rVV10 relaxation in VASP, 6 runs (98 to 103 atoms): 219 to 906 s each on 16 vCPUs (AMD EPYC, Intel Xeon).", "r²SCAN response to a field in VASP, 4 runs (98 to 103 atoms): 735 to 1,676 s each on 16 vCPUs (AMD EPYC, Intel Xeon).", "r²SCAN response to a field in VASP (again, by damped steps, as the Born charges had missed their sum rule), 4 runs (98 to 103 atoms): 1,002 to 2,026 s each on 16 vCPUs (AMD EPYC, Intel Xeon).", "r²SCAN+rVV10 force constants in VASP, 4 runs (98 to 103 atoms): 422 to 570 s each on 16 vCPUs (AMD EPYC, Intel Xeon).", "r²SCAN+rVV10 elastic constants in VASP, 5 runs (98 to 103 atoms): 632 to 798 s each on 16 vCPUs (AMD EPYC, Intel Xeon).", "HSE06 levels in VASP, 4 runs (98 to 103 atoms): 127 to 178 s each on 16 vCPUs (AMD EPYC, Intel Xeon).", "r²SCAN optical spectrum in VASP, 4 runs (98 to 103 atoms): 370 to 602 s each on 16 vCPUs (AMD EPYC, Intel Xeon).", "r²SCAN+rVV10 elastic constants in VASP, with no result: 705 s on 16 vCPUs (Intel Xeon).", "melt and quench on the learned potential PET-MAD-S 1.6 (98 atoms): 3,539 s on 4 vCPUs (Intel Xeon)."]}